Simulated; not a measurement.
{"formula": "Pt8Ge2B", "space_group": "C2/m", "property": "plasma frequency and Fermi velocity", "method": {"name": "r²SCAN", "program": "The DFT code and BoltzTraP2 26.3.1", "known_error": "In our tests on 28 metals, its plasma frequencies missed the measured ones by 13% in the median and were mostly too high, most of all in the magnets Fe and FeSn, at 1.7 and 2.6 times the measured."}, "notes": ["BoltzTraP2 interpolated the bands from 1006 irreducible k-points. The sums over the Fermi surface are at 300 K, without spin–orbit coupling. The plasma frequency is Drude's, unscreened. All electrons are taken to have one mean free path λ, which isn't calculated. Correlations that make electrons heavier are left out."], "structure": {"cell": {"a": 17.225, "b": 3.691, "c": 5.443, "beta": 105.13}, "sites": [["Pt", "4i", 0.1069, 0, 0.8815], ["Pt", "4i", 0.1368, 0, 0.3859], ["Pt", "4i", 0.2769, 0, 0.8261], ["Pt", "4i", 0.4864, 0, 0.7405], ["Ge", "4i", 0.3283, 0, 0.3137], ["B", "2a", 0, 0, 0]], "relaxed_in": "r²SCAN", "starting_structure": "a calculated one from the Alexandria database"}, "values": {"plasma_frequency_eV": 3.47, "rms_fermi_velocity_1e5_m_per_s": 4.47, "resistivity_times_mean_free_path_1e-16_ohm_m2": 20.3, "lowest_plasma_frequency_eV": 3.08, "highest_plasma_frequency_eV": 3.84, "resistivity_times_mean_free_path_along_best_axis_1e-16_ohm_m2": 17.6, "resistivity_times_mean_free_path_along_worst_axis_1e-16_ohm_m2": 25.0}, "ground_state": {"method": "r²SCAN", "program": "dft", "energy_above_hull_meV_per_atom": 92, "magnetic_order": "none"}, "notes_on_the_results": {"notes": ["The plasma frequency is 3.84 eV along b, 3.45 at 16° from [10−1] and 3.08 at 32° from the normal to the ab plane, with a root mean square of 3.47. On their own k-mesh, these sums have 0.35 states per eV and atom at the Fermi level.", "The resistivity times λ is 17.6 × 10⁻¹⁶ Ω m² along b, 19.7 at 17° from [10−1] and 25.0 at 33° from the normal to the ab plane, with a harmonic mean of 20.3."]}, "run_times": {"this_property": ["r²SCAN single point with band energies, 5 runs (11 atoms, 288 k-points): from 17 s (bands at 138 k-points) to 54 s (bands at 1,006 k-points) on 16 vCPUs, summing to 2.3 min.", "BoltzTraP2, band interpolation and Boltzmann transport, 3 runs (11 atoms, 5 bands): from 5 s (138 irreducible k-points) to 6 s (1,006 irreducible k-points) on 4 vCPUs (AMD EPYC), summing to 16 s.", "Together these used 38 vCPU-minutes."]}}